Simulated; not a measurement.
{"formula": "Si", "space_group": "Fd-3m", "property": "relaxed structure and ground state", "method": {"name": "revPBE", "program": "dft", "in_general": "The crystal is relaxed with density functional theory in a plane-wave PAW code, using revPBE, a GGA functional, with spin. DFT starts from a learned potential's guess (PET-MAD or PET-OMat) where that lies near the starting structure, and from the starting structure too where the guess goes far. A few collinear magnetic orders are tried wherever a moment survives, and the relaxation keeps the starting symmetry unless such an order lowers it. All this is at 0 K, for perfectly ordered crystals, without zero-point energy, spin–orbit coupling, a Hubbard U or long-range dispersion forces."}, "values": {"volume_Å3_per_atom": 20.72, "density_g_per_cm3": 2.25, "formation_energy_eV_per_atom": 0.0, "band_gap_eV": 0.68, "least_direct_gap_eV": 2.55, "magnetic_order": "none"}, "structure": {"origin_choice": 2, "cell": {"a": 5.493}, "sites": [["Si", "8a", 0.125, 0.125, 0.125]], "relaxed_in": "revPBE", "starting_structure": "a measured one from the Crystallography Open Database", "before_relaxation": {"space_group": "Fd-3m", "origin_choice": 2, "cell": {"a": 5.431}, "sites": [["Si", "8a", 0.125, 0.125, 0.125]]}}, "measured": ["Measured at an unlisted temperature: a = 5.431 Å (Nyman et al., Journal of the American Chemical Society, 2009; COD 4104917). The relaxed volume is 3.5% larger."], "notes_on_the_results": {"notes": ["Relaxed Si: space group Fd-3m, 2 atoms in the primitive cell, 20.72 Å³ per atom, 2.25 g/cm³", "Neighbours: Si has 4 Si at 2.38 Å [tetrahedron].", "Formation energy: 0.000 eV per atom, from Si (space group Fd-3m).", "Magnetism: no moments survive from a start with parallel spins.", "Band gap (revPBE): 0.68 eV, indirect, from Γ to a point near k = (0.86, 0, 0). The least direct gap is 2.55 eV, at Γ. Here k is in the reciprocal axes of the conventional cell."]}, "run_times": {"this_calculation": ["revPBE single point, 2 runs (2 atoms): 1 s (6×6×6 k-mesh, spin-polarised) and 2 s (1,024 k-points) on 4 vCPUs (Intel Xeon).", "revPBE relaxation (2 atoms, 432 k-points, 4 steps): 1 s on 4 vCPUs (Intel Xeon).", "revPBE single point with band energies, 3 runs (2 atoms, 8×8×8 k-mesh): from 1 s (bands at 109 k-points) to 1 s (bands at 11 k-points) on 4 vCPUs (Intel Xeon), summing to 3 s.", "Together these used 28 vCPU-seconds."]}}